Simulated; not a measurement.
{"formula": "La3NiAu", "space_group": "C2/m", "property": "orbital make-up of the electronic states", "method": {"name": "r²SCAN, with Löwdin's projections of the states", "program": "our DFT code", "known_error": "In our tests on 61 crystals, our DFT code and VASP agreed within 0.05 eV on a centre and 1 point on a share nine times in ten, but another choice of orbitals often changes a share by 10 to 60% of itself, and typically moves a centre by 0.1 eV, or by 0.3 for an early metal's d and 0.7 for a metal's p."}, "notes": ["Our DFT code projects the states on free atoms' orbitals, made orthogonal by Löwdin's method, and our own script averages over energy, so counts and shares are approximate.", "A shell's centre is the mean energy of the middle 80% of its filled states, over all its element's atoms, and its marks are the means around their 10% and 90% points. Its count includes its share of the bonds, so a formally empty shell has one too.", "Energies are from the Fermi level, and states are counted down to −12 eV, or −17 for La 5d. A shell may have gaps between its marks, so its centre is a mean and needn't be a level. Weight in a distant band can pull a mark far out, and the centre too.", "Densities of states are of both spins, and are converged to about 5%, except beside narrow peaks and in dips. Those at the Fermi level are averaged over about 0.1 eV, so beside a steep edge they take in its tail.", "The rest of the states lies in shells that aren't named, such as most elements' outer s, or in no orbital, as between the atoms. Most metals' empty p shells aren't projected on, so their neighbours' counts and shares take in part of that weight.", "The d shell of La is wide enough to take in part of the neighbours' states, so its weight in the filled states and at the Fermi level can be too high.", "The f shell of La is empty in the free atom, so its count is mixed in from other states, and its weight in the filled states and at the Fermi level depends much on the projection.", "These states are calculated without spin–orbit coupling, which would split Au 5d."], "caution": "The crystal's structure or ground state is in some doubt; see the notes after the results.", "structure": {"cell": {"a": 16.359, "b": 4.023, "c": 8.595, "beta": 94.76}, "sites": [["La", "4i", 0.0497, 0, 0.3115], ["La", "4i", 0.2395, 0, 0.7019], ["La", "4i", 0.3924, 0, 0.0366], ["Ni", "4i", 0.213, 0, 0.0698], ["Au", "4i", 0.4033, 0, 0.4199]], "relaxed_in": "r²SCAN", "starting_structure": "a calculated one from the Alexandria database"}, "values": {"filled_shells": {"La 5d": {"electrons_per_atom": 2.3, "centre_eV": -1.58, "lower_mark_eV": -4.4, "upper_mark_eV": -0.2}, "La 4f": {"electrons_per_atom": 0.2, "centre_eV": -1.49, "lower_mark_eV": -4.3, "upper_mark_eV": -0.2}, "Ni 3d": {"electrons_per_atom": 8.8, "centre_eV": -2.05, "lower_mark_eV": -2.7, "upper_mark_eV": -1.3}, "Au 5d": {"electrons_per_atom": 9.5, "centre_eV": -4.91, "lower_mark_eV": -5.3, "upper_mark_eV": -4.5}}, "states_at_the_fermi_level_per_eV_per_atom": 0.75, "mean_states_per_eV_per_atom_in_ranges_from_the_fermi_level": {"−1.5 to 0 eV": 0.86, "−0.3 to 0 eV": 0.9, "0 to 0.3 eV": 0.88, "0 to 1.5 eV": 1.28}, "shares_at_the_fermi_level_percent": {"La 5d": 67, "La 4f": 7, "Ni 3d": 6, "Au 5d": 2, "the rest": 18}, "states_at_the_fermi_level_per_eV_per_atom_of_its_element": {"La 5d": 0.84, "La 4f": 0.083, "Ni 3d": 0.23, "Au 5d": 0.07}}, "ground_state": {"method": "r²SCAN", "program": "our DFT code", "energy_above_hull_meV_per_atom": 17, "magnetic_order": "ferromagnetic", "kind_of_order_is_decided_in_this_method": false}, "notes_on_the_results": {"notes": ["Within 1.5 eV of the Fermi level the density of states, per eV and atom and averaged over about 0.1 eV, is highest (1.56) at +1.05 eV. Within 1.5 eV of the Fermi level it is lowest (0.58) at −1.15 eV.", "The remaining notes are on the crystal's structure and ground state.", "The magnetic order is undecided, since a rougher run with opposed spins, which are slight within the atomic spheres, ended near or below parallel spins and wasn't followed up. DFT often gives a metal weak moments that the real one lacks, so this one's may not be real."]}, "run_times": {"this_property": ["Our DFT code, r²SCAN single point with density of states (10 atoms, 324 k-points, 2,312-point k-mesh for the density of states, spin-polarised): 12 min on 16 vCPUs (AMD EPYC)."]}}